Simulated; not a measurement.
{"property": "capture of carriers at a defect's level", "host": "anatase TiO₂", "formula": "TiO2", "space_group": "I4_1/amd", "defect": "Al on a site of Ti", "symbol": "Al_Ti", "level": "(0/-1)", "series": ["Capture at the levels of Al_Ti in anatase TiO₂", "Capture at the (0/-1) level of Al_Ti in anatase TiO₂, alone and with a neighbouring defect", "Capture at the (0/-1) level of defects on a site of Ti in anatase TiO₂", "Capture at the (0/-1) level of Al on a cation's site, in several hosts"], "method": "Every value is calculated by DFT, and not measured, in our plane-wave PAW DFT code. Each is under its method's name: the screened hybrid HSE06; DD-r²SCAN, which is r²SCAN with a share of 1/ε∞ = 0.166 of unscreened exact exchange; the middle-range hybrid HISS; or plain r²SCAN, whose gap is too narrow. The cell has 162 sites, on r²SCAN's lattice, with one mean-value k-point and smooth cutoffs centred on 510 eV (HSE06 and HISS) and 540 eV (DD-r²SCAN and r²SCAN). Each charge's start came from a search of many sites, shapes and spins in r²SCAN and HSE06, on an earlier build. HSE06 relaxed those starts. To find two states that a downhill path joins, one charge's structure is then given the other charge and relaxed. Each method relaxed both states at those spins, and followed each along the line through the minima, with closed shells kept unpolarised. Lower electronic states were searched for at both minima's structures, and not at the other points. The points take a looser SCF tolerance than the default, which moved a test's energy by under 0.2 meV. Where the carrier leaves its orbital on the defect, the difference of the two curves is extended as a straight line. Levels have Kumagai and Oba's correction (Phys. Rev. B 89, 195205), and count from that method's own band edges. The ions beyond the cell are added, as a second vibration that a point charge displaces, to the relaxation energies, Huang–Rhys factors, light, barriers and cross-sections. Cross-sections follow Alkauskas, Yan and Van de Walle (Phys. Rev. B 90, 075202), on each method's anharmonic curves. All take HSE06's electron–phonon coupling with the bands within 26 meV of the edge, uncorrected for the cell's charge, and a point charge's Sommerfeld factor at HSE06's harmonic mean mass. That analysis is by our own code. There is no spin–orbit coupling, dispersion term, vibrational entropy or narrowing of the gap by vibrations.", "lab_check": {"result": "This kind missed most of the marks that were set before it was compared with measurements. Only its levels passed. The figures are HSE06's, mostly for Si, Ge and GaN, and no gate oxide or silicon nitride was checked.", "levels": "Passed in HSE06 and DD-r²SCAN, and missed in the other two. 55 of 57 were found, and missed by 0.13 eV on average (10% of the gap), and by up to 0.67. DD-r²SCAN's missed by 0.13, HISS's by 0.18 and r²SCAN's by 0.28. Differences within a host missed by 0.14 eV, which is 90% of their mean size, though those over 0.2 eV had the right sign in 93% of pairs. The only three in oxides (Ga₂O₃ and ZnO) were all about 0.4 eV too shallow (34 to 71% of their depth). HSE06's gaps of GaN and AlN are 8% too narrow, and the other hybrids' 5 to 16% too wide. Oxides' gaps may be further off.", "relaxation_energies": "Missed. 20 were too large by 0.17 eV on average (53% of the measured mean), as an offset and not a factor, and the other hybrids' were larger still. In GaN about 0.07 eV of that comes from how the measured ones are defined. Changes within a host were good to 28%, and those over 0.1 eV had the right sign in 96% of pairs. Ten phonon energies were 37% too low, largely as they leave out the ions beyond the cell.", "light": "Missed. All 16 energies were too low, by 0.45 eV on average (17%; DD-r²SCAN's missed by 12% and HISS's by 11%) and by up to 1.3 in ZnO, though changes over 0.2 eV within a host all had the right sign. Ten widths in GaN were within 11% on average, but their order was unreliable.", "cross_sections": "Missed badly. 30 of 44 got a value. The 16 that release under three times their relaxation energy were off by a median factor of 10, and by up to 10⁵. The other 14 were off by a median factor of about 6,000, and by up to 10¹⁰ or more, nearly all too low, as were all 7 at attractive centres.", "barriers": "Missed. The cross-sections' own had a value for only 11, which missed by 0.02 eV on average, or as much as their size. Of the 16 classical barriers on the curves, 8 were under 0.1 eV, and the rest were 0.12 to 2.3 eV. So a high barrier or a small cross-section here doesn't show that the real capture is slow."}, "known_error": "A random sample, of 69 levels of 25 defects, was repeated in HSE06 in a cell about twice as large, at one k-point. In gaps over 2 eV the levels moved by 0.3% of the gap on average, the relaxation energies by 1.5% of their mean and the barriers by 5% of theirs. In narrower gaps those were 1.3%, 7% and 27%, the last mostly in a few cases. Cross-sections typically moved under twofold, but at worst by over 10⁵ (in Ge). By the later, fuller set of those repeats, about one in nine distances between the minima, and one in seven Huang–Rhys factors, moved by 10% or more. Searching 26 crossings in all coordinates changed their barriers by about 20% of their mean, and lowered 5 by over 0.1 eV. In a small cell, VASP's HSE06 repeated 172 sums of the two relaxation energies to 0.3% of their mean in the wider gaps, and to 0.5% in the narrower. In one more it ended in another electronic state, and was 55% higher. A barrier that rests on an extended curve is rough. Searching 61 defects again, with three times the random moves, found a lower state at 7 of their 183 stable charges (4%).", "definitions": "Q is the mass-weighted distance along the straight line from the higher charge's minimum (x = 0) to the lower's (x = 1). A charge's relaxation energy is its energy at the other's structure above its own minimum. Its phonon energy is from the cell's curvature along Q about that minimum, and its Huang–Rhys factor counts the phonons in its relaxation. A barrier on the curves is the least classical energy at which the two states meet, with the carrier at its band's edge. Tunnelling or a crossing off the line can make a real activation energy far lower, and a repulsive centre's field adds to it. Marcus's is (released − λ)²/4λ, for the mean relaxation energy λ, where the two are within twofold. A capture is inverted if it releases more than the final charge's relaxation energy. Light's energies are vertical ones, between the level and that band's edge. They're given where they lie in the gap and both charges keep the carrier on the defect, and don't show that it glows. A width is at half height, for a Gaussian. It takes one vibration along the line for all those in the cell, and so is narrower than they would give wherever soft and stiff ones both take part. A cross-section is for direct capture by many phonons alone, into one final structure, and is the coefficient over √(3kT/m), with the density-of-states mass. It leaves out capture through excited or hydrogen-like states, other vibrations, Auger capture and light, so a real one can be far larger. The carrier is taken to be in its band, though many oxides trap holes by themselves. A host's atom between the sites, with an empty site beside it, has sometimes just swung aside by about 1 Å, with its bonds whole. A small v is a vacancy.", "notes_with_values_in_HSE06_unless_they_name_another_method": ["In this host HSE06 traps a hole with no defect, about 0.51 eV from its band's edge. So a defect binds one only by as much as its level is deeper than that.", "Some of these results are doubtful; see the notes after them."], "band_gap_eV": {"HSE06": 3.68, "DD-r²SCAN": 3.97, "HISS": 4.47, "r²SCAN": 2.52}, "level_above_valence_band_eV": {"HSE06": 0.77, "DD-r²SCAN": 0.98, "HISS": 1.35, "r²SCAN": 0.11}, "distance_between_the_minima_u½Å": {"HSE06": 2.25, "DD-r²SCAN": 2.25, "HISS": 2.33, "r²SCAN": 1.88}, "longest_move_of_an_atom_Å": {"HSE06": 0.21, "DD-r²SCAN": 0.21, "HISS": 0.22, "r²SCAN": 0.16}, "part_of_each_relaxation_energy_from_ions_beyond_the_cell_eV": 0.24, "states": [{"charge": 0, "net_spin_μB": 1, "structure_in_HSE06": "One Al lies on a 6-fold site of Ti, with 6 O at 1.85 to 1.94 Å.", "relaxation_is_a_rough_one_from_an_extended_curve_in": "HSE06, DD-r²SCAN and r²SCAN", "relaxation_energy_eV": {"HSE06": 1.15, "DD-r²SCAN": 1.2, "HISS": 1.54, "r²SCAN": 0.69}, "phonon_energy_meV": {"HSE06": 42, "DD-r²SCAN": 43, "HISS": 45, "r²SCAN": 35}, "Huang_Rhys_factor": {"HSE06": 24.0, "DD-r²SCAN": 25.0, "HISS": 31.0, "r²SCAN": 15.0}}, {"charge": -1, "net_spin_μB": 0, "structure_in_HSE06": "One Al lies on a 6-fold site of Ti, with 6 O at 1.91 to 1.92 Å.", "relaxation_energy_eV": {"HSE06": 1.57, "DD-r²SCAN": 1.59, "HISS": 1.77, "r²SCAN": 1.18}, "phonon_energy_meV": {"HSE06": 52, "DD-r²SCAN": 52, "HISS": 54, "r²SCAN": 51}, "Huang_Rhys_factor": {"HSE06": 28.0, "DD-r²SCAN": 28.0, "HISS": 31.0, "r²SCAN": 21.0}}], "electron_capture": {"reaction": "Al_Ti(0) + e⁻ → Al_Ti(-1)", "centre": "neutral", "energy_released_eV": {"HSE06": 2.9, "DD-r²SCAN": 2.99, "HISS": 3.11, "r²SCAN": 2.42}, "Marcus's_barrier_eV": {"HSE06": 0.44, "DD-r²SCAN": 0.46, "HISS": 0.32, "r²SCAN": 0.59}, "emitted_light_eV": {"HSE06": 1.33, "DD-r²SCAN": 1.41, "HISS": 1.34, "r²SCAN": 1.24}, "its_width_at_0_K_eV": {"HSE06": 0.67, "DD-r²SCAN": 0.68, "HISS": 0.71, "r²SCAN": 0.64}, "doubts_on_the_cross_section": "The coupling along the line is very weak, as it is where symmetry forbids it, so other vibrations, or a band just past the edge, may carry the capture.", "direct_multiphonon_cross_section_at_300_K_cm²": {"HSE06": 5.2e-21, "DD-r²SCAN": 2.7e-21, "HISS": 6.9e-21, "r²SCAN": 9e-21}, "its_range_among_the_hybrids_in_decades": 0.4, "in_HSE06": {"coupling_eV_per_u½Å": 0.0025, "coupling_taken_at": "Al_Ti(0)", "Sommerfeld_factor_at_300_K": 1.0, "coefficient_at_300_K_cm³_per_s": 6.5e-14, "cross_section_cm²": {"150 K": 1.8e-21, "450 K": 1.6e-20}, "its_activation_energy_near_300_K_eV": 0.06}}, "hole_capture": {"reaction": "Al_Ti(-1) + h⁺ → Al_Ti(0)", "centre": "attractive", "energy_released_eV": {"HSE06": 0.77, "DD-r²SCAN": 0.98, "HISS": 1.35, "r²SCAN": 0.11}, "barrier_rests_on_an_extended_curve_in": "HSE06, DD-r²SCAN, HISS and r²SCAN", "barrier_on_the_curves_eV": {"HSE06": 0.04, "DD-r²SCAN": 0.01, "HISS": 0.01}, "Marcus's_barrier_eV": {"HSE06": 0.06, "DD-r²SCAN": 0.03, "HISS": 0.01, "r²SCAN": 0.18}, "absorbed_light_that_frees_the_carrier_eV": {"HSE06": 2.34, "DD-r²SCAN": 2.57, "HISS": 3.13, "r²SCAN": 1.28}, "doubts_on_the_cross_section": "A value over 2.9e-14 cm² passes what s-wave scattering allows at 300 K, so it only shows that the capture is very fast.", "direct_multiphonon_cross_section_at_300_K_cm²": {"HSE06": 2.6e-14, "DD-r²SCAN": 6.4e-14, "HISS": 5.7e-14, "r²SCAN": 5.4e-16}, "its_range_among_the_hybrids_in_decades": 0.4, "in_HSE06": {"coupling_eV_per_u½Å": 0.041, "coupling_taken_at": "Al_Ti(0)", "Sommerfeld_factor_at_300_K": 4.2, "coefficient_at_300_K_cm³_per_s": 2.5e-07, "cross_section_cm²": {"150 K": 4.6e-14, "450 K": 2e-14}, "its_activation_energy_near_300_K_eV": -0.02}}, "agreement_between_methods": {"the_level_lies": {"in the gap's lower half": "HSE06, DD-r²SCAN, HISS and r²SCAN"}, "the_lower_barrier_on_the_curves_is": {"the hole's": "HSE06, DD-r²SCAN, HISS and r²SCAN"}, "the_electron's_capture_is": {"inverted": "HSE06, DD-r²SCAN, HISS and r²SCAN"}, "the_hole's_capture_is": {"not inverted": "HSE06, DD-r²SCAN, HISS and r²SCAN"}, "range_of_λ_among_the_hybrids_as_percent_of_its_mean": 20}, "atoms_in_HSE06": {"orbital_that_takes_the_carrier": "By Löwdin's projections at x = 0.5 and one k-point, which can make like atoms differ, it has 64% on O6 (mostly p), and 2% on the half of the atoms that is furthest from the defect.", "bonds_and_near_distances_that_change_most_Å_from_0_to_-1": ["Ti1–O6 2.282 → 1.992", "Ti2–O6 2.070 → 1.856", "O10–Ti2 1.841 → 2.019", "Ti1–O9 1.874 → 1.989", "Ti3–O11 1.886 → 1.962", "O10–Ti3 1.966 → 1.904"], "columns": "atom | place at x = 0, in Å from the defect's middle | move to x = 1, in Å | moments at x = 0 and 1, in μB | Bader charges likewise", "nearest_atoms": ["Al1 | 0.00 0.00 0.00 | 0.00 0.09 -0.03 | 0.01 0.00 | 2.60 2.60", "O1 | 0.00 -1.80 -0.43 | 0.00 0.02 0.02 | 0.00 0.00 | -1.33 -1.31", "O2 | 1.86 0.12 0.35 | 0.01 -0.03 0.01 | 0.03 0.00 | -1.31 -1.31", "O3 | -1.86 0.12 0.35 | -0.02 -0.03 0.01 | 0.03 0.00 | -1.31 -1.31", "O4 | 0.00 0.01 1.91 | 0.00 0.08 -0.02 | 0.00 0.00 | -1.32 -1.32", "O5 | 0.00 0.13 -1.92 | 0.00 -0.04 -0.02 | 0.01 0.00 | -1.32 -1.32", "O6 | 0.00 1.93 -0.22 | 0.00 0.04 -0.18 | 0.82 0.00 | -0.85 -1.31", "Ti1 | 0.00 1.93 -2.50 | 0.00 0.01 0.10 | 0.00 0.00 | 2.43 2.45", "Ti2 | 0.00 3.99 0.01 | 0.00 -0.20 -0.04 | -0.01 0.00 | 2.43 2.44", "O7 | 1.87 3.81 0.39 | 0.02 0.06 0.01 | 0.04 0.00 | -1.22 -1.23", "O8 | -1.88 3.81 0.39 | -0.02 0.06 0.01 | 0.04 0.00 | -1.22 -1.23", "O9 | 0.00 1.95 -4.38 | 0.00 0.01 -0.01 | 0.00 0.00 | -1.21 -1.23", "O10 | 0.00 5.78 -0.43 | 0.00 -0.02 -0.02 | 0.00 0.00 | -1.22 -1.23", "O11 | -0.01 9.54 -0.45 | 0.00 0.00 0.00 | 0.00 0.00 | -1.22 -1.23", "Ti3 | 0.00 7.70 -0.02 | 0.00 -0.08 -0.01 | 0.00 0.00 | 2.45 2.44"]}, "curves_in_HSE06": {"columns": "x | Q in u½Å | the cell's energy in eV above its own minimum, of Al_Ti(0) | of Al_Ti(-1). Brackets mark a point that the curve leaves out, as one charge's electrons are changing their state there or before it, and a dash one that wasn't obtained.", "points": ["-1.48 | -3.34 | 2.623 | 6.725", "-1.11 | -2.50 | 1.415 | 5.056", "-0.74 | -1.66 | 0.609 | 3.583", "-0.37 | -0.83 | 0.147 | 2.331", "0.00 | 0.00 | 0.000 | 1.323", "0.25 | 0.56 | 0.066 | 0.779", "0.50 | 1.12 | 0.254 | 0.364", "0.75 | 1.69 | 0.528 | 0.096", "1.00 | 2.25 | (0.747) | 0.000", "1.31 | 2.94 | (0.927) | 0.164", "1.58 | 3.55 | – | 0.626", "1.84 | 4.14 | – | 1.429", "2.10 | 4.73 | – | 2.634"]}, "host_crystal": {"primitive_cell_Å": ["-3.7775 0.0000 0.0000", "0.0000 -3.7775 0.0000", "1.8888 1.8888 4.7904"], "supercell_matrix": [[2, -1, 2], [1, -2, -2], [4, 1, 1]], "nearest_image_Å": 12.8, "means_over_directions_in_r²SCAN": {"optical_permittivity": 6.02, "static_permittivity": 47.8, "mean_longitudinal_optical_phonon_meV": 100}, "masses_of_one_band_and_valley_in_HSE06": {"electron": {"density_of_states": 0.86, "harmonic_mean": 0.61}, "hole": {"density_of_states": 1.5, "harmonic_mean": 1.4}}}, "notes_on_the_results": {"notes_with_values_in_HSE06_unless_they_name_another_method": ["The search for starts, in HSE06 or r²SCAN, met a state well under its own lowest Al_Ti(0), at this charge or another, in which the host had rearranged further or another defect had formed. That state wasn't taken as a start.", "In HISS the carrier changes its orbital on the defect between the minima. The curves keep to one orbital, so barriers beyond that change are less sure.", "With no defect, this host traps two holes in HSE06 as an O–O bond, and this level is little deeper than that, if at all. "]}, "run_times": ["HSE06 relaxation and search for lower electronic states in our DFT code, 3 runs (162 atoms): 27 to 28 s each on one H100.", "HSE06 in our DFT code: both charges' relaxations, the points of both curves, and the searches for lower electronic states (162 atoms): 187 s on one H100.", "HSE06 relaxation of the perfect supercell, and band edges in the primitive cell, in our DFT code (162 atoms): 15 s on one H100.", "HSE06 electron–phonon couplings with the band edges in our DFT code (162 atoms): 183 s on one H100.", "DD-r²SCAN in our DFT code: both charges' relaxations, the points of both curves, and the searches for lower electronic states (162 atoms): 264 s on one H100.", "DD-r²SCAN relaxation of the perfect supercell, and band edges in the primitive cell, in our DFT code (162 atoms): 18 s on one H100.", "HISS in our DFT code: both charges' relaxations, the points of both curves, and the searches for lower electronic states (162 atoms): 255 s on one H100.", "HISS relaxation of the perfect supercell, and band edges in the primitive cell, in our DFT code (162 atoms): 43 s on one H100.", "r²SCAN in our DFT code: both charges' relaxations, the points of both curves, and the searches for lower electronic states (162 atoms): 1,021 s on 32 vCPUs (AMD EPYC 9755).", "r²SCAN relaxation of the perfect supercell, and band edges in the primitive cell, in our DFT code (162 atoms): 27 s on 32 vCPUs (AMD EPYC 9755)."]}